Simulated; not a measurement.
{"formula": "Cs2Br5Cl12", "space_group": "C2/m", "property": "relaxed structure and formation energy", "method": {"name": "r²SCAN+rVV10", "program": "dft"}, "notes": ["The hull is built from a list of measured and predicted phases of these elements, in the same method. Most of those were relaxed by a learned potential and then loosely by DFT, which in a few left the potential's cell as it was.", "A label such as Br1 counts that element's sites, in the structure's order.", "The formation energy is relative to bcc Cs, solid Br₂ and Cl₂ molecules.", "DFT overbinds the Cl₃⁻ ion. In our test of the free ion, Cl⁻ and Cl₂ bind by 1.07 eV in CCSD(T), but by 1.50 in r²SCAN and 1.29 in HSE06. So a crystal that holds it can seem more stable than it is, by about that difference for each ion. In our tests on three salts of Br₃⁻ and I₃⁻, which are measured from the solid halogens, r²SCAN and HSE06 differed by under 0.1 eV, against 0.6 to 0.7 for those of F₃⁻.", "Its gap is called direct or indirect in the zone of the magnetic cell, which is twice as large as the crystal's primitive cell and folds its bands.", "r²SCAN+rVV10 can choose the wrong magnetic order, or give one to a crystal that really has none."], "caution": "Some of these results are doubtful; see the notes after them.", "structure": {"cell": {"a": 11.103, "b": 12.783, "c": 8.986, "beta": 110.83}, "sites": [["Cs", "4g", 0, 0.221, 0], ["Br", "2c", 0, 0, 0.5], ["Br", "4i", 0.0973, 0, 0.2902], ["Br", "4i", 0.406, 0, 0.1691], ["Cl", "4i", 0.2049, 0, 0.9638], ["Cl", "4i", 0.3912, 0, 0.5966], ["Cl", "8j", 0.1721, 0.2835, 0.7223], ["Cl", "8j", 0.2299, 0.3405, 0.3335]], "relaxed_in": "r²SCAN+rVV10", "before_relaxation": {"source": "a calculated one from the Alexandria database", "space_group": "C2/m", "cell": {"a": 11.298, "b": 13.902, "c": 10.139, "beta": 106.52}, "sites": [["Cs", "4g", 0, 0.2099, 0], ["Br", "2c", 0, 0, 0.5], ["Br", "4i", 0.0951, 0, 0.3058], ["Br", "4i", 0.3793, 0, 0.1531], ["Cl", "4i", 0.183, 0, 0.9908], ["Cl", "4i", 0.4175, 0, 0.6707], ["Cl", "8j", 0.1967, 0.2723, 0.756], ["Cl", "8j", 0.2059, 0.3488, 0.2797]]}}, "values": {"formation_energy_eV_per_atom": -0.588, "energy_above_hull_meV_per_atom": 71, "cohesive_energy_eV_per_atom": 1.89, "band_gap_eV": 0.21, "gap_is_direct": true, "least_direct_gap_eV": 0.21, "density_g_per_cm3": 3.04, "volume_Å3_per_atom": 31.37, "magnetic_order": "antiferromagnetic", "kind_of_order_is_decided_in_this_method": true, "net_moment_μB_per_formula_unit": 0.0, "dimensions_of_bonding": 3, "is_polar": false, "nearest_neighbours_Å": {"Cl–Cl": 2.08, "Br–Cl": 2.34, "Br–Br": 2.48, "Cs–Cl": 3.52}, "neighbours": {"Cs": "8 Cl at 3.52 to 3.73 Å and 4 Br (2 at 3.73 and 2 at 4.15 Å)", "Br1": "2 Br at 2.48 Å (180° apart)", "Br2": "1 Br at 2.48 Å and 2 Cs at 3.73 Å", "Br3": "2 Cl at 2.34 and 2.48 Å (175° apart) and 2 Cs at 4.15 Å", "Cl1": "1 Br at 2.34 Å and 2 Cs at 3.71 Å", "Cl2": "1 Br at 2.48 Å and 2 Cl at 2.64 Å", "Cl3": "1 Cl at 2.08 Å and 2 Cs at 3.61 and 3.73 Å", "Cl4": "2 Cl at 2.08 and 2.64 Å (179° apart) and 1 Cs at 3.52 Å"}, "lowest_mixture_of_other_formulas": [{"formula": "CsBrCl2", "space_group": "R-3m", "share_of_atoms": 0.421, "formation_energy_eV_per_atom": -1.338, "structure_is_by_analogy": true}, {"formula": "BrCl", "space_group": "Cmcm", "share_of_atoms": 0.316, "formation_energy_eV_per_atom": -0.132, "structure_is_from": "the Materials Project"}, {"formula": "Cl2", "space_group": "Cmce", "share_of_atoms": 0.263, "formation_energy_eV_per_atom": -0.207, "structure_is_from": "the Materials Project"}], "energy_above_that_mixture_meV_per_atom": 71}, "notes_on_the_results": {"notes": ["DFT reaches this structure both by itself and after a learned potential has taken the relaxation's first steps. No distortion of lower symmetry was looked for, except any that an order of spins or orbitals brings, so the crystal may be unstable against one.", "The crystal's relaxation moved far from the starting structure.", "In r²SCAN+rVV10, a gap as narrow as this crystal's is often half the real one, or less."], "on_the_method": {"known_error": "On compounds with a large volume per atom in our tests, it missed measured formation enthalpies by 0.06 eV per atom and volumes by 1.7% on average. Its competing phases and elements may have used any of our builds. Put on one zero, their energies agreed within 0.13 meV per atom in nine of ten, but about one magnetic run in fifty ended in another state."}}, "run_times": {"relaxation_and_ground_state": ["The learned potential PET-MAD, first guess at the structure, which DFT may not use (19 atoms): 12 s on 4 vCPUs (AMD EPYC).", "r²SCAN+rVV10 single point, 21 runs: from 6 s (19 atoms, 48 k-points, light settings) to 80 s (38 atoms, 96 k-points, spin-polarised) on 16 vCPUs (Intel Xeon), summing to 10 min.", "r²SCAN+rVV10 relaxation, 3 runs (19 atoms, spin-polarised): from 17 s (36 k-points, 2 steps) to 1.9 min (84 k-points, 13 steps) on 16 vCPUs (Intel Xeon), summing to 2.7 min.", "r²SCAN+rVV10 single point with band energies, 3 runs (38 atoms, 96 k-points, spin-polarised): from 1.9 min (bands at 15 k-points) to 4.0 min (bands at 74 k-points) on 16 vCPUs (Intel Xeon), summing to 8.9 min.", "Together these used 5.8 vCPU-hours."]}}